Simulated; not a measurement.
{"fragment": "Al(CH3)3", "formula": "AlC3H9", "covered_by": "Ti*, 26 in the cell, or 19.0 a nm²", "face": "γ-TiAl(110)", "about": "Part of a network of reactions for the thermal atomic layer deposition of TiAl on itself. The slab was cut from the crystal at rev-vdW-DF2's lattice (a = 2.808, c = 4.064 Å), and is 8.4 Å thick, with its lowest 57% of atoms held and Al outermost. Its indices are those of the usual four-atom cell, whose a is √2 times that one. In rev-vdW-DF2 it had the lowest surface energy, by only 1 to 3%, of 8 endings of 5 low-index faces that aren't polar, each in its smallest cell, at chemical potentials midway between those of the film's equilibria with its two neighbouring solids. In rev-vdW-DF2's tests of this slab with Cl, CO and an adatom, a finer k-mesh than the energies' moved an energy of adsorption by up to 0.02 eV (1.3%), a wider cell (where the site was the same) by 0.02 eV (1.4%), and more held layers by 0.09 eV (6.0%), where the percentages are of those energies' mean size. The film is taken to be this form of the crystal, though it may grow in another, or be amorphous. The clean slab has no moment in rev-vdW-DF2, but r²SCAN+rVV10 has a magnetic state that is 5 meV an atom lower, which isn't used.", "method": "Plane-wave PAW DFT in our DFT code. rev-vdW-DF2 made the structures and vibrations, from starts that learned potentials proposed, and r²SCAN+rVV10, optB88-vdW and RPBE are single points on those structures. optB88-vdW is close kin to rev-vdW-DF2, so their agreement shows little. RPBE has no dispersion, so it binds large fragments too weakly, to the slab and to each other. A star marks what is adsorbed. Energies are electronic, with no zero-point energy unless they say so. PET-MAD ran with D3 dispersion. The slab is Al48Ti36, with its lowest 48 atoms held, in a cell of 1.37 nm² by 27.5 Å, with a dipole correction. Its k-mesh is 2×2 shifted for structures and 3×3 for energies, which are extrapolated from a Gaussian smearing of 0.2 eV. Each energy had a search for lower electronic states. rev-vdW-DF2's also tested for a magnet, and the other methods have spin only where it found one. In a bond or a structure the slab's atoms are marked (s) and the layer's (l), and z is from the slab's highest atom under the layer alone. Atoms count as bonded within 1.22 times the sum of their covalent radii plus 0.1 Å, and hollows of different stacking aren't told apart. Wavenumbers are with the slab held still, so by the reduced mass the stretch of a bond to one of its atoms is too low, by up to about half where that atom is much the lighter. The layer is held still too, so the stretch of a heavy atom's bond to one of its light atoms can be several times too low. The layer serves as the surface. Its atoms stay near their places in the lowest arrangement found in which all touch the slab, and none of the slab's moves by over about 1.8 Å. Each energy is taken against that layer alone. Whatever the equation names is added to the whole layer. Whether such a layer would form, or last at a process's temperature, isn't tested here.", "the_layer_alone_in_rev-vdW-DF2": {"copies_by_their_bonds": {"Ti to 4 Al and 1 Ti": 12, "Ti to 1 Al": 10, "Ti to 2 Al": 4}, "contacts_of_bonding_length_between_copies": {"Ti–Ti": 82}}, "known_errors": ["Against 9 binding energies of H, O and small molecules on Ru, Rh and Ir, derived from measurements, the mean absolute error was 0.33 eV (29% of the mean size) in rev-vdW-DF2, 0.49 (43%) in r²SCAN+rVV10, 0.33 (29%) in optB88-vdW and 0.29 (25%) in RPBE. In rev-vdW-DF2, all of them were too strong. RPBE's error is mostly that of NH₃ and two alkanes, which it binds too weakly or not at all. In rev-vdW-DF2, 7 differences between them of over 0.2 eV (0.61 on average) were 25% off, and 100% had the right sign. So rev-vdW-DF2 missed our pass mark (0.2 eV and 25%, with differences under 50% off and 85% right in sign). Trends between faces are barely tested. No measured case had a halogen, a precursor or a large ligand, or was on Mo or a compound.", "In all 26 whole reactions that were checked against tabulated enthalpies (of metal halides, carbonyls and RuO₄), all four methods put the way from the gaseous precursor to the film too far uphill, by a mean 1.6 to 1.9 eV a molecule (47% to 57% of the mean size). Their spread doesn't show this error, and how it's shared among the steps is unknown.", "That check is of clean faces. Among spectators only two values were checked, water's binding among O on Ru and CO's barrier to burning among O on Rh (with 0.44 of a layer, against the measured 0.5), and the mean absolute error was 0.18 eV (20% of the mean size) in rev-vdW-DF2, 0.33 (37%) in r²SCAN+rVV10, 0.18 (21%) in optB88-vdW and 0.27 (30%) in RPBE. These are too few for a pass.", "A lower arrangement may exist. A fragment that is no step's reactant has seldom had such a start.", "Of 161 random states and tops on covered faces, a search twice as long from another seed found one lower by over 0.1 eV for 29 (18%), by 1.12 eV at most, and only a higher one for 25. It found one for 1 of the 2 that had none.", "In 14 random cases with no spin in the narrower cells, VASP's r²SCAN+rVV10 gave the saddles' heights over their two ends within 0.008 eV of this program's on average (1.0% of their mean size), and 0.04 eV at worst."], "search": "The learned potential PET-MAD relaxed 112 starts, and then 64 changes to the lowest. The starts brought the free molecule down onto the layer, and as that could bond its centre to the surface, 48 more were docked. Another learned potential relaxed the lowest again, with more starts. DFT relaxed 5 of the proposed structures.", "reaction": "Al(CH3)3(g) → Al(CH3)3*", "its_energy_eV": {"covered": {"r²SCAN+rVV10": -4.91, "optB88-vdW": -4.23, "RPBE": -3.21, "signs": "agree"}}, "in_rev-vdW-DF2": {"bonded": "Al to 4 Ti; C to 1 Ti (×3); H to 1 Ti", "bonds_to_the_slab_Å": {"Al1–Ti(l)": [2.72, 2.76, 2.76, 2.79], "C2–Ti(l)": [2.23], "C6–Ti(l)": [2.24], "C10–Ti(l)": [2.36], "H13–Ti(l)": [2.12]}, "own_bonds_Å": {"Al1–C2": 2.14, "Al1–C6": 2.13, "Al1–C10": 2.1}, "bader_charge_e": "not given, as its basins were doubtful", "work_function_eV": {"the_layer_alone": 3.67, "with_it": 3.4}, "wavenumbers_cm-1": "98 114 137 143 173 190 202 216 266 270 291 312 415 427 470 500 523 561 589 613 670 1146 1155 1208 1341 1362 1386 1390 1399 1412 2609 2694 2740 2801 2813 2925 2976 3008 3014", "structure_Å": "Al1 0.00 0.00 3.63; C2 -0.01 1.63 5.02; H3 -0.01 1.07 5.96; H4 0.89 2.30 5.07; H5 -0.92 2.29 5.07; C6 -1.75 -0.94 4.41; H7 -2.71 -0.37 4.40; H8 -1.46 -1.00 5.47; H9 -2.00 -2.00 4.14; C10 1.60 -1.01 4.54; H11 2.35 -0.32 4.97; H12 1.04 -1.45 5.39; H13 2.18 -1.91 4.18; Ti(l) 2.15 -1.03 2.25; Ti(l) -2.16 -0.95 2.21; Ti(l) -0.01 0.56 0.90; Ti(l) -0.01 2.65 3.04"}, "notes": ["So that value says nothing of the layer's effect, and isn't given."], "doubts": ["Some of these results are doubtful; see the notes after them."], "notes_on_the_results": {"doubts": ["Al(CH3)3* moves distant atoms of the slab or the layer by up to 0.75 Å, so its energy may include a change of the face itself."]}, "run_times": ["a search for a fragment's layers with the learned potential PET-MAD (112 atoms): 2,841 s on 16 vCPUs (AMD EPYC).", "anneals by molecular dynamics, and relaxations with a learned potential, and not DFT (110 atoms): 113 s on one shared H100.", "relaxations with a learned potential, and not DFT, 2 runs (110 to 123 atoms): 1 to 50 s each on one shared H100.", "rev-vdW-DF2 relaxation of a slab in our DFT code, 7 runs (110 to 123 atoms): 150 to 1,893 s each on 16 vCPUs (AMD EPYC, Intel Xeon).", "rev-vdW-DF2 single point on a slab in our DFT code, with a search for lower electronic states, 5 runs (110 to 123 atoms): 116 to 758 s each on 16 vCPUs (AMD EPYC, Intel Xeon).", "a search for a fragment's poses with the learned potential PET-MAD (123 atoms): 1,907 s on 16 vCPUs (AMD EPYC).", "r²SCAN+rVV10 single point on a slab in our DFT code, with a search for lower electronic states, 2 runs (110 to 123 atoms): 224 to 227 s each on 16 vCPUs (AMD EPYC).", "optB88-vdW single point on a slab in our DFT code, with a search for lower electronic states, 2 runs (110 to 123 atoms): 69 to 105 s each on 16 vCPUs (AMD EPYC).", "RPBE single point on a slab in our DFT code, with a search for lower electronic states, 2 runs (110 to 123 atoms): 62 to 75 s each on 16 vCPUs (AMD EPYC).", "rev-vdW-DF2 force constants of an adsorbate by finite differences in our DFT code, 3 runs (123 atoms): 1,111 to 1,765 s each on 16 vCPUs (Intel Xeon)."]}